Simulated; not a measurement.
{"formula": "C13H12O3", "space_group": "P2_1", "property": "effective masses", "method": {"name": "r²SCAN+rVV10 without spin–orbit coupling or phonons, as the bare bands' conductivity masses, averaged over each edge's carriers at 300 K", "program": "The DFT code and BoltzTraP2 26.3.1"}, "notes": ["A carrier's mass is the harmonic mean over directions.", "The distance to the next band is the least at one k-point, among the states within 0.1 eV of the edge.", "Coordinates of k are in the reciprocal axes of the conventional cell.", "The remaining notes are on the crystal's structure and ground state.", "In a crystal of molecules, the gap in r²SCAN+rVV10 was typically 35 to 45% narrower than by G₀W₀ in our tests."], "structure": {"cell": {"a": 6.455, "b": 10.899, "c": 7.872, "beta": 110.5}, "sites": [["C", "2a", 0.0196, 0, 0.0625], ["C", "2a", 0.1641, 0.9975, 0.2323], ["C", "2a", 0.1791, 0.3895, 0.5025], ["C", "2a", 0.2015, 0.5538, 0.9914], ["C", "2a", 0.2474, 0.6536, 0.898], ["C", "2a", 0.2498, 0.5174, 0.5224], ["C", "2a", 0.3278, 0.2987, 0.5409], ["C", "2a", 0.3732, 0.5067, 0.1408], ["C", "2a", 0.3704, 0.1525, 0.905], ["C", "2a", 0.3918, 0.9478, 0.2822], ["C", "2a", 0.4145, 0.0546, 0.8091], ["C", "2a", 0.4287, 0.8248, 0.3799], ["C", "2a", 0.4593, 0.702, 0.9488], ["H", "2a", 0.0025, 0.3741, 0.4436], ["H", "2a", 0.0659, 0.9593, 0.9546], ["H", "2a", 0.1193, 0.0327, 0.3439], ["H", "2a", 0.1148, 0.6936, 0.7854], ["H", "2a", 0.2046, 0.1901, 0.8644], ["H", "2a", 0.2772, 0.2042, 0.5088], ["H", "2a", 0.2638, 0.7433, 0.511], ["H", "2a", 0.2839, 0.0159, 0.6942], ["H", "2a", 0.3408, 0.4306, 0.2166], ["H", "2a", 0.3478, 0.7553, 0.2773], ["H", "2a", 0.439, 0.9379, 0.162], ["H", "2a", 0.4908, 0.7781, 0.8728], ["O", "2a", 0.1227, 0.603, 0.4585], ["O", "2a", 0.3385, 0.823, 0.5205], ["O", "2a", 0.4641, 0.5426, 0.604]], "relaxed_in": "r²SCAN+rVV10", "starting_structure": "a measured one from the Crystallography Open Database"}, "values": {"electron_mass_mₑ": 8.8, "electron_masses_by_direction_mₑ": {"at 9° from [101]": 5.6, "along b": 7.7, "at 3° from [10−1]": 30}, "electron_density_of_states_mass_mₑ": 8.7, "effective_density_of_conduction_states_at_300_K_per_cm3": 6.4e+20, "conduction_bottom_at": "zone-boundary point k = (0.5, 0, −0.5)", "distance_to_the_next_conduction_band_eV": 0.0, "hole_mass_mₑ": 3.3, "hole_masses_by_direction_mₑ": {"along a": 1.2, "along b": 15, "normal to the ab plane": 50}, "hole_density_of_states_mass_mₑ": 5.6, "effective_density_of_valence_states_at_300_K_per_cm3": 3.3e+20, "valence_top_at": "Γ", "distance_to_the_next_valence_band_eV": 0.0}, "ground_state": {"method": "r²SCAN+rVV10", "program": "dft", "energy_above_hull_meV_per_atom": 227, "magnetic_order": "none"}, "notes_on_the_results": {"on_the_method": {"known_error": "We have no test on crystals of molecules or on bands as narrow as its electrons' and holes', whose masses depend strongly on the functional, and whose real carriers often hop as small polarons."}}, "run_times": {"this_property": ["r²SCAN+rVV10 single point with band energies, 6 runs (56 atoms, 20 k-points): from 7 s (bands at 1 k-point) to 77 s (bands at 320 k-points) on 16 vCPUs (AMD EPYC), summing to 4.5 min.", "BoltzTraP2, band interpolation and Boltzmann transport (56 atoms, 4 bands, 531 irreducible k-points): 4 s on 4 vCPUs (AMD EPYC).", "Together these used 72 vCPU-minutes."]}}